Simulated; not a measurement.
{"formula": "YHS", "space_group": "P-6m2", "property": "orbital make-up of the electronic states", "method": {"name": "r²SCAN, with Löwdin's projections of the states", "program": "our DFT code", "known_error": "In our tests on 61 crystals, our DFT code and VASP agreed within 0.05 eV on a centre and 1 point on a share nine times in ten, but another choice of orbitals often changes a share by 10 to 60% of itself, and typically moves a centre by 0.1 eV, or by 0.3 for an early metal's d and 0.7 for a metal's p."}, "notes": ["Our DFT code projects the states on free atoms' orbitals, made orthogonal by Löwdin's method, and our own script averages over energy, so counts and shares are approximate.", "A shell's centre is the mean energy of the middle 80% of its filled states, over all its element's atoms, and its marks are the means around their 10% and 90% points. Its count includes its share of the bonds, so a formally empty shell has one too.", "Energies are from the valence-band top, and states are counted down to −12 eV, or −17 for Y 4d and S 3p. A shell may have gaps between its marks, so its centre is a mean and needn't be a level. Weight in a distant band can pull a mark far out, and the centre too.", "The shares of the highest filled and the lowest empty state are means over any states that are degenerate with them. Those within 0.3 eV can differ, since a flatter band nearby can outweigh that state.", "The rest of the states lies in shells that aren't named, such as most elements' outer s, or in no orbital, as between the atoms. Most metals' empty p shells aren't projected on, so their neighbours' counts and shares take in part of that weight.", "The d shell of Y is wide enough to take in part of the neighbours' states, so its weight in the filled states can be too high.", "The remaining notes are on the crystal's structure and ground state.", "The gap in r²SCAN is typically 20 to 30% too narrow, by our tests."], "values": {"filled_shells": {"Y 4d": {"electrons_per_atom": 1.9, "centre_eV": null, "lower_mark_eV": null, "upper_mark_eV": -1.4}, "H 1s": {"electrons_per_atom": 1.2, "centre_eV": -3.08, "lower_mark_eV": -4.8, "upper_mark_eV": -1.3}, "S 3p": {"electrons_per_atom": 4.7, "centre_eV": -2.57, "lower_mark_eV": -4.4, "upper_mark_eV": -1.4}}, "shares_within_0.3_eV_of_the_valence_band_top_percent": {"S 3p": 47, "H 1s": 39, "Y 4d": 12, "the rest": 2}, "shares_within_0.3_eV_of_the_conduction_band_bottom_percent": {"Y 4d": 62, "H 1s": 11, "S 3p": 3, "the rest": 25}, "shares_of_the_highest_filled_state_percent": {"S 3p": 49, "H 1s": 42, "Y 4d": 7, "the rest": 2}, "shares_of_the_lowest_empty_state_percent": {"Y 4d": 64, "H 1s": 11, "the rest": 25}}, "structure": {"cell": {"a": 3.745, "c": 3.749}, "sites": [["Y", "1a", 0, 0, 0], ["H", "1c", "1/3", "2/3", 0], ["S", "1f", "2/3", "1/3", 0.5]], "relaxed_in": "r²SCAN", "starting_structure": "a calculated one, made by putting other elements into a structure from the Materials Project or the Crystallography Open Database and relaxing it with the learned potential PET-OMat"}, "ground_state": {"method": "r²SCAN", "program": "our DFT code", "energy_above_hull_meV_per_atom": 0, "magnetic_order": "none"}, "notes_on_the_results": {"notes": ["Part of Y 4d lies far down, among the s bands, which pull its lower mark down to −9.2 eV, and can pull its centre too, which comes out at −3.07 eV, so neither is given as a value."]}, "run_times": {"this_property": ["Our DFT code, r²SCAN single point with density of states (3 atoms, 448 k-points, 4,335-point k-mesh for the density of states): 8 s on 4 vCPUs (Intel Xeon)."]}}